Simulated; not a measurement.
{"formula": "GaSbS3", "space_group": "Pnma", "property": "Seebeck coefficient against doping and temperature", "of": {"carriers": "holes"}, "method": {"name": "Boltzmann equation at a constant relaxation time, on HSE06's bands with spin–orbit coupling, as our own script fitted them to its levels and r²SCAN's", "program": "The DFT code and BoltzTraP2 26.3.1", "known_error": "In our only tests with gaps over 1 eV in r²SCAN, on three oxides and TiCoSb, whose gaps reach 2.2 eV, it fell short of all 14 measured coefficients, typically by a third. Our checks add no k-points between the lines that a note describes, so a value can occasionally be off by several times what they show, above all where many bands cross near an edge, as in a supercell."}, "notes": ["Each mass is that of one parabolic band with as many holes and the same conductivity or Seebeck coefficient.", "The values without an axis are for grains of all orientations side by side.", "While one sign of carrier conducts, the coefficient depends on how the relaxation time changes with energy, and not on its length. The second set of values has scattering in proportion to the density of states, which in doped crystals missed measurements by more, nearly always falling short, and sometimes had the wrong sign.", "The highest power factor is sought among the dopings of 10¹⁷ to 10²¹ per cm³ that give the coefficient the carriers' own sign, and leave the Fermi level within 0.5 eV of the gap.", "Doping only moves the Fermi level in the static crystal's bands, which is crude at 10²¹ per cm³. Phonon drag and polarons are left out, and whether the crystal can be so doped or so heated isn't calculated.", "The remaining notes are on the crystal's structure and ground state.", "The gap in r²SCAN+rVV10 is typically 20 to 30% too narrow, by our tests."], "structure": {"cell": {"a": 9.093, "b": 3.841, "c": 13.016}, "sites": [["Ga", "4c", 0.0933, 0.25, 0.0738], ["Sb", "4c", 0.0237, 0.25, 0.6284], ["S", "4c", 0.0529, 0.25, 0.8974], ["S", "4c", 0.148, 0.25, 0.462], ["S", "4c", 0.277, 0.25, 0.1863]], "relaxed_in": "r²SCAN+rVV10", "starting_structure": "a guess, made by putting other elements into another crystal's structure, and relaxing or resizing it with learned potentials"}, "values": {"net_doping_per_cm3": [1e+18, 1e+19, 1e+20, 1e+21], "seebeck_coefficient_microvolt_per_K": {"300 K": [674, 476, 279, 97], "600 K": [739, 541, 342, 148], "900 K": [773, 575, 376, 179]}, "seebeck_coefficient_with_scattering_by_density_of_states_microvolt_per_K": {"300 K": [640, 442, 245, 67], "600 K": [710, 512, 314, 125], "900 K": [750, 552, 353, 159]}, "seebeck_coefficient_by_axis_microvolt_per_K": {"a": {"300 K": [648, 449, 252, 74], "600 K": [726, 527, 330, 146], "900 K": [780, 582, 384, 196]}, "b": {"300 K": [678, 480, 283, 97], "600 K": [736, 538, 339, 142], "900 K": [766, 568, 369, 170]}, "c": {"300 K": [712, 514, 319, 145], "600 K": [796, 597, 399, 202], "900 K": [818, 619, 420, 218]}}, "conductivity_over_relaxation_time_1e18_per_ohm_m_s": {"300 K": [0.022, 0.22, 2.2, 19], "600 K": [0.018, 0.18, 1.7, 15], "900 K": [0.014, 0.14, 1.4, 13]}, "conductivity_over_relaxation_time_by_axis_1e18_per_ohm_m_s": {"a": {"300 K": [0.012, 0.12, 1.1, 7.8], "600 K": [0.0078, 0.078, 0.76, 6.2], "900 K": [0.0062, 0.062, 0.61, 5.5]}, "b": {"300 K": [0.051, 0.51, 5.1, 46], "600 K": [0.041, 0.41, 4.1, 36], "900 K": [0.032, 0.32, 3.2, 28]}, "c": {"300 K": [0.0033, 0.033, 0.33, 3.8], "600 K": [0.0039, 0.039, 0.39, 4.2], "900 K": [0.004, 0.04, 0.4, 4.1]}}, "fermi_level_below_the_valence_band_top_eV": {"300 K": [-0.15, -0.09, -0.02, 0.07], "600 K": [-0.34, -0.22, -0.1, 0.04], "900 K": [-0.56, -0.38, -0.2, 0.0]}, "conductivity_mass_in_electron_masses": {"300 K": [1.3, 1.3, 1.3, 1.5], "600 K": [1.6, 1.6, 1.6, 1.8], "900 K": [2.0, 2.0, 2.0, 2.2]}, "seebeck_mass_in_electron_masses": {"300 K": [4.1, 4.1, 4.0, 3.5], "600 K": [3.4, 3.3, 3.3, 3.0], "900 K": [2.9, 2.9, 2.9, 2.7]}, "highest_power_factor_over_relaxation_time_1e10_W_per_m_K2_s": {"300 K": 23, "600 K": 35, "900 K": 41}, "doping_at_that_power_factor_per_cm3": {"300 K": 4e+20, "600 K": 7e+20, "900 K": 9e+20}, "seebeck_coefficient_at_that_power_factor_microvolt_per_K": {"300 K": 166, "600 K": 183, "900 K": 189}, "gap_of_these_bands_eV": 2.13}, "ground_state": {"method": "r²SCAN+rVV10", "program": "dft", "energy_above_hull_meV_per_atom": 33, "magnetic_order": "none"}, "notes_on_the_results": {"notes": ["The bands are r²SCAN's, corrected by a fit to HSE06's own levels at 38 k-points. Near the edges the fit misses a point that is left out of it by about 3 meV, on average.", "The bands have a gap of 2.13 eV, against a gap of 1.65 eV in r²SCAN with spin–orbit coupling.", "The sums count the calculated bands' states within 1.2 eV of the band edges, with BoltzTraP2's limit on the Fermi function's argument (fd._FD_XMAX) set to 60. For the second set, our script finds the mean squared velocity at each energy in bins of 0.005 meV, on up to eight randomly shifted k-meshes.", "BoltzTraP2 interpolated the bands from 754 k-points that symmetry leaves distinct, and misses further points near the edges by about 2 meV. The crystal's lattice planes lie up to 13.0 Å apart, so each k-point near a band edge was put on a line of 16 across the zone, at right angles to those planes. As a check, the sums were repeated with lines of half as many, and with a Fourier series that is smoother from one line to the next, each time with other random shifts. That changes the given tables of Seebeck coefficients and conductivities by 4% or less, with a coefficient's size taken as at least 86 μV/K and at most 500."]}, "run_times": {"this_property": ["r²SCAN single point, 2 runs (20 atoms): 16 s (20 k-points) and 25 s (84 k-points) on 4 vCPUs (AMD EPYC).", "r²SCAN single point with band energies (20 atoms, 20 k-points, bands at 67 k-points): 12 s on 16 vCPUs (AMD EPYC).", "r²SCAN single point with band energies, 2 runs (20 atoms, 20 k-points): 17 s (bands at 12 k-points) and 17 s (bands at 7 k-points) on 4 vCPUs (AMD EPYC).", "r²SCAN+SOC single point with band energies, 9 runs (20 atoms, 20 k-points): from 22 s (bands at 9 k-points) to 66 s (bands at 55 k-points) on 16 vCPUs, summing to 6.3 min.", "Gaussian-process model of a hybrid's correction to the bands, 3 runs: 1 to 2 s each on 4 vCPUs (AMD EPYC), summing to 5 s.", "HSE06+SOC single point with band energies, 4 runs (20 atoms, 12 k-points, light settings): from 2.4 min to 4.9 min (both of those: bands at 9 k-points) on 32 vCPUs (Intel Xeon), summing to 13 min.", "r²SCAN+SOC single point with band energies, 7 runs (20 atoms, 20 k-points): from 77 s to 9.0 min (both of those: bands at 75 k-points) on 16 vCPUs (Intel Xeon), summing to 22 min.", "BoltzTraP2, band interpolation and Boltzmann transport, 3 runs (20 atoms, 16 bands): from 21 s to 31 s (both of those: 754 irreducible k-points) on 4 vCPUs, summing to 78 s.", "Together these used 15 vCPU-hours."]}}